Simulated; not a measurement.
{"film": "amorphous Ga–Zn oxide (Ga:Zn = 1:1)", "defect": "an oxygen vacancy", "method": "Plane-wave PAW DFT in VASP 6.6.1, with the potentials In_d, Ga_d_GW, Zn, O and H, at 450 eV, in a periodic amorphous cell of about 72 metal atoms, made self-consistent at the one k-point (¼, ¼, ¼). Each run begins with a rough one in PBEsol, which in a charged cell gives a BRMIX warning, as it starts from neutral atoms. Every run is a single point at a structure that r²SCAN relaxed in our DFT code, in a cell that a learned potential had quenched. A defect's structure is a minimum from a search about one site. It needn't be the lowest there, nor its charge the stable one. The cell has one defect for about 100 O, and a uniform background cancels any charge. Its O are matched to the perfect film's by the least movement, which also names any vacant site, and a distance from the defect is from the nearest of that site and its H. r²SCAN and LAK are meta-GGAs, and HSE06 is a screened hybrid. A quadrupole coupling, as NMR sees it, is C_Q = eQV_zz/h, where V_zz is the largest principal value in size of the electric field gradient at the nucleus, with the atoms at rest and no spin. η is that tensor's asymmetry, from 0 to 1, and near 1 the sign of C_Q means little. Q is 2.85783 for ²H, −25.58 for ¹⁷O, 772 for ¹¹⁵In, 107 for ⁷¹Ga and 122 for ⁶⁷Zn, in mb (Pyykkö, Mol. Phys. 116, 1328, 2018), the last good to 8%. The cores are frozen, so their polarisation is left out. The atoms described are any H, any hydroxyl's O, the nearest metal to any H on metal and, where electrons are trapped, the nearby metal or pair of metals whose spheres gain most s electrons in r²SCAN. Beside an H, those must also match the metals that hold the electrons in our DFT code. If that leaves no O or no metal, the most changed one is added, which is that within 4 Å whose 1s level the defect moves most, up or down. In, Ga and Zn count as bonded to O within 2.65, 2.35 and 2.5 Å, and to H within 2.45, 2.2 and 2.25, and H to O within 1.3.", "film's_making": "The film is modelled by 8 cubic, periodic and stoichiometric cells of 162 atoms, with no surface and no hydrogen of their own. A learned potential cooled each from a melt, at 10 K/ps from 1,900 to 700 K, at no pressure. r²SCAN relaxed the cells to zero pressure, though a cube keeps a shear stress of about 1 GPa, and aged them: it put a vacancy (neutral, and +2) or a proton at each O, or a hydride beside each metal atom, relaxed, undid that and relaxed again, and kept any form that was over 0.04 eV lower with no O–O or metal–metal bond. A wider search can still find lower ones. A sputtered or ALD film isn't made so, and its structure may differ.", "known_errors": "Against PySCF's r²SCAN with all electrons in 11 small molecules, the gradients at In, Ga and Zn were on average 10 to 12% too small with the usual potentials, and 2 to 4% with semicore ones, which free the next s and p shells. With either they were about 4% too small at O, and 3% too large at H. In four cells of amorphous InGaZnO₄, semicore potentials raised In's by 10%, Ga's by 9% and Zn's by 4%. No value here is corrected for that. In five defects' cells with the usual potentials, a cutoff of 600 eV or four k-points moved an element's in r²SCAN by under 1% on average. No larger cell was tried, and no second code has repeated a film.", "lab_check": "Against seven measured couplings of Zn, Ga and O in crystalline oxides and hydroxides, r²SCAN's median miss was 20%, which misses our bar of 15%, LAK's 20% and HSE06's 18%. r²SCAN's were 20 to 26% too small at three Ga, 43% at the one Zn, and up to 17% too large at three O. With semicore potentials, which we tried afterwards, its median miss was 18%. We found none at In or H, or in a film.", "series": "Quadrupole couplings: oxygen vacancies in amorphous Ga–Zn oxide (Ga:Zn = 1:1)", "cell": {"name": "cell 5, site 148", "atoms_with_no_defect": "Ga36 Zn36 O90", "side_Å": 12.7, "film's_density_g/cm³": 5.17}, "charge": "0", "metals_about_the_vacant_site_in_the_perfect_film": "Ga2Zn", "atoms_within_4_Å_of_the_defect_or_described_below,_by_their_numbers_in_this_cell,_xyz_in_Å": "the vacant site: 0.00 0.00 0.00; Ga 31: 1.01 -0.85 0.66; Ga 4: -1.01 0.60 1.22; O 134: 0.87 -2.53 -0.15; O 160: -1.94 -0.21 -2.13; O 83: 2.85 -0.79 0.26; O 151: -0.16 1.76 2.42; O 78: 2.35 1.88 -0.58; O 139: -2.63 1.59 0.51; O 153: -2.12 -0.47 2.25; O 99: 1.75 -0.88 2.63; O 108: -0.65 3.29 -0.50; Ga 1: -3.03 1.04 -1.32; Ga 11: -0.70 -3.48 -0.45; Zn 48: -0.57 0.52 -3.51; O 92: -2.26 -2.84 0.30; Zn 53: 1.19 3.48 -0.11; Ga 12: -2.15 -2.28 2.03; Zn 37: 1.17 0.80 3.52; Zn 67: 2.05 2.12 -2.45; O 133: 0.24 2.27 -3.08; Ga 16: 3.65 -0.27 -1.33; O 105: 0.85 -0.73 -3.82", "about_this_form": ["The film doesn't go back once this defect is undone, so its changes include a lasting rearrangement."], "nuclei": [{"nucleus": "¹⁷O of atom 133", "is": "the most changed O within 4 Å", "neighbours_(and_how_many_O_each_metal_has)": "Ga at 1.91 Å (4 O), Zn at 1.92 Å (4 O), Zn at 1.98 Å (4 O), Zn at 2.17 Å (4 O)", "from_the_defect_Å": 3.84, "in_the_perfect_film": "Ga at 1.84 Å (4 O), Zn at 1.90 Å (4 O), Zn at 1.96 Å (4 O)", "moved_from_there_Å": 0.47, "in_the_perfect_film_in_r²SCAN": {"C_Q_MHz": 4.91, "η": 0.49}, "C_Q_MHz": {"r²SCAN": 2.43, "LAK": -2.27, "HSE06": 2.53}, "η": {"r²SCAN": 0.99, "LAK": 0.96, "HSE06": 0.99}}, {"nucleus": "⁷¹Ga of atom 31", "is": "a metal with a share of the trapped electrons", "neighbours": "O at 1.87, 1.89 and 2.10 Å; nearest metal Ga at 2.55 Å", "from_the_defect_Å": 1.47, "in_the_perfect_film": "O at 1.84, 1.84, 1.85 and 1.88 Å; nearest metal Ga at 3.10 Å", "moved_from_there_Å": 0.37, "s_electrons_gained_in_r²SCAN": 0.11, "in_the_perfect_film_in_r²SCAN": {"C_Q_MHz": 17.5, "η": 0.2}, "C_Q_MHz": {"r²SCAN": 33.1, "LAK": 33.8, "HSE06": 34.4}, "η": {"r²SCAN": 0.88, "LAK": 0.92, "HSE06": 0.89}}, {"nucleus": "⁷¹Ga of atom 4", "is": "a metal with a share of the trapped electrons", "neighbours": "O at 1.85, 1.87 and 2.02 Å; nearest metal Ga at 2.55 Å", "from_the_defect_Å": 1.7, "in_the_perfect_film": "O at 1.83, 1.83, 1.84 and 1.92 Å; nearest metal Ga at 3.10 Å", "moved_from_there_Å": 0.24, "s_electrons_gained_in_r²SCAN": 0.08, "in_the_perfect_film_in_r²SCAN": {"C_Q_MHz": 12.9, "η": 0.52}, "C_Q_MHz": {"r²SCAN": 19.9, "LAK": 20.6, "HSE06": 20.8}, "η": {"r²SCAN": 0.52, "LAK": 0.57, "HSE06": 0.54}}], "other_atoms_within_4_Å": {"columns": "the atom (and its neighbours), its distance from the defect in Å, C_Q in MHz in the perfect film in r²SCAN, the same here in r²SCAN, LAK and HSE06, and η here in r²SCAN", "rows": ["O 134 (Ga2Zn) 2.68 5.41 5.03 4.61 5.23 0.18", "O 160 (Ga2Zn) 2.89 5.46 4.71 4.51 4.78 0.69", "O 83 (Ga3) 2.97 5.32 5.51 5.30 5.67 0.24", "O 151 (Ga2Zn) 3.00 4.32 4.75 4.38 4.95 0.40", "O 78 (GaZn2, was Ga2Zn) 3.07 4.33 -3.54 -3.37 -3.66 0.69", "O 139 (Ga3Zn) 3.11 3.70 3.99 3.84 4.11 0.86", "O 153 (Ga2Zn) 3.13 5.71 5.24 4.84 5.45 0.46", "O 99 (Ga3Zn, was Ga2Zn) 3.28 4.90 -1.34 -1.24 -1.47 0.51", "O 108 (GaZn2) 3.39 4.73 4.56 4.19 4.76 0.79", "Ga 1 (4 O) 3.46 -25.6 -21.9 -21.9 -22.8 0.49", "Ga 11 (4 O) 3.58 12.7 9.5 9.5 9.9 0.53", "Zn 48 (4 O) 3.60 14.7 -14.8 -15.0 -15.3 0.93", "O 92 (Ga2Zn) 3.64 5.44 5.42 5.02 5.63 0.45", "Zn 53 (4 O, was 3 O) 3.67 40.6 -24.8 -24.9 -26.0 0.78", "Ga 12 (4 O) 3.73 15.2 13.9 13.9 14.4 0.35", "Zn 37 (4 O) 3.80 -16.7 14.0 14.4 14.2 0.75", "Zn 67 (4 O) 3.83 26.1 18.5 18.9 18.8 0.58", "Ga 16 (4 O, was 5 O) 3.90 -15.0 -19.9 -20.2 -20.8 0.83", "O 105 (GaZn2) 3.98 5.34 5.28 4.85 5.46 0.57"]}, "run_times": ["r²SCAN ground state, with core levels and field gradients, in VASP, 2 runs (161 to 162 atoms): 576 to 818 s each on 16 vCPUs (AMD EPYC).", "LAK ground state, with core levels and field gradients, in VASP (161 atoms): 499 s on 16 vCPUs (Intel Xeon).", "HSE06 ground state, with core levels and field gradients, in VASP (161 atoms): 3,026 s on 16 vCPUs (Intel Xeon)."]}